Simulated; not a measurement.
{"formula": "ScNiB4", "space_group": "I4/mmm", "property": "electric field gradients and quadrupole couplings", "method": {"name": "r²SCAN", "program": "our DFT code", "known_error": "In our tests on 74 crystals, 83 quadrupole couplings of various elements lay typically 10% from the measured ones, and within 25% four times in five, though small ones can be far off."}, "notes": ["The gradients are for atoms at rest. Vzz is the tensor's principal value of largest size. A coupling is the size of eQVzz/h, for the isotope's tabulated quadrupole moment Q (Stone, IAEA, INDC(NDS)-0833, 2021). A site's number counts its element's sites in the structure's order.", "The gradient at Ni is less sure than the known error says. In our repeats of gradients over 0.3 × 10²¹ V/m² that passed our other checks, our DFT code's and VASP's sizes differed by over a quarter at 17 of 48 sites of Ni and 12 of 44 of Ir, against 4% of all others."], "caution": "Some of these results are doubtful; see the notes after them.", "values": {"sites": {"Sc1": {"Vzz_1e21_V_per_m2": 0.19, "asymmetry": 0.0, "isotope": "45Sc", "quadrupole_coupling_size_MHz": 1.01, "highest_NQR_line_MHz": 0.216}, "Sc2": {"Vzz_1e21_V_per_m2": -2.05, "asymmetry": 0.0, "isotope": "45Sc", "quadrupole_coupling_size_MHz": 10.9, "highest_NQR_line_MHz": 2.34}, "Ni": {"Vzz_1e21_V_per_m2": -3.45, "asymmetry": 0.64, "isotope": "61Ni", "quadrupole_coupling_size_MHz": 13.5, "highest_NQR_line_MHz": 7.2}, "B1": {"Vzz_1e21_V_per_m2": -1.02, "asymmetry": 0.25, "Vzz_axis": "at right angles to c (towards a neighbouring B)", "isotope": "11B", "quadrupole_coupling_size_MHz": 1.01, "highest_NQR_line_MHz": 0.508}, "B2": {"Vzz_1e21_V_per_m2": -1.2, "asymmetry": 0.24, "Vzz_axis": "along c", "isotope": "11B", "quadrupole_coupling_size_MHz": 1.18, "highest_NQR_line_MHz": 0.594}}}, "structure": {"cell": {"a": 7.33, "c": 8.355}, "sites": [["Sc", "4d", 0, 0.5, 0.25], ["Sc", "4e", 0, 0, 0.3011], ["Ni", "8i", 0.2286, 0, 0], ["B", "16l", 0.2243, 0.3888, 0], ["B", "16m", 0.2311, 0.2311, 0.154]], "relaxed_in": "r²SCAN", "starting_structure": "a guess, made by putting other elements into another crystal's structure, and relaxing or resizing it with learned potentials"}, "ground_state": {"method": "r²SCAN", "program": "our DFT code", "energy_above_hull_meV_per_atom": 74, "magnetic_order": "none"}, "notes_on_the_results": {"notes": ["By Löwdin's projections, B1's p orbital along the axis of Vzz holds 0.93 electrons, and the two across it 0.85 each on average; B2's p orbital along the axis of Vzz holds 0.92 electrons, and the two across it 0.89 each on average. These counts move charge from anions to cations, so they compare only between sites with like neighbours, and to about 0.03 electron. In our tests an imbalance of under 0.2 electron followed the gradient poorly.", "At Sc1, Sc2 and Ni, a coarser mesh of k-points may change the gradient by up to a quarter, or by 0.04 × 10²¹ V/m² where it is small.", "The remaining notes are on the crystal's structure and ground state.", "The crystal lies 74 meV per atom above another structure of this formula, one from the Materials Project in space group Pbam."]}, "run_times": {"this_property": ["Our DFT code, r²SCAN single point with electric field gradients, 2 runs (24 atoms): 13 s (384 k-points) and 16 s (864 k-points) on 16 vCPUs (Intel Xeon).", "Our DFT code, r²SCAN single point (24 atoms, 384 k-points): 20 s on 16 vCPUs (Intel Xeon).", "Together these used 13 vCPU-minutes."]}}